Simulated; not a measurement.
{"formula": "AgAlGeSe4", "space_group": "I-4", "property": "refractive index and optical absorption", "method": {"name": "r²SCAN+rVV10 by independent particles, moved to HSE06's gap, without excitons, local fields, phonons or spin–orbit coupling", "program": "dft", "known_error": "In our tests on 54 crystals with direct gaps over 1.2 eV, it missed the refractive index measured below the gap by 3% on average, while Abbe numbers were about a quarter too high, and absorption near the edge was often only half the measured."}, "notes": ["The onsets share the error of HSE06's gap. In our tests on 80 compounds of Cu or Ag, HSE06 missed the measured gap by 0.35 eV on average, and was usually too narrow.", "Coordinates of k are in the reciprocal axes of the conventional cell.", "The remaining notes are on the crystal's structure and ground state.", "r²SCAN+rVV10 puts Cu's and Ag's filled d levels too high, so such a compound's gap is typically 0.6 to 1.1 eV too narrow, and can close."], "structure": {"cell": {"a": 5.898, "c": 10.236}, "sites": [["Ag", "2a", 0, 0, 0], ["Al", "2b", 0, 0, 0.5], ["Ge", "2c", 0, 0.5, 0.25], ["Se", "8g", 0.2313, 0.2355, 0.3632]], "relaxed_in": "r²SCAN+rVV10", "starting_structure": "a calculated one from the Alexandria database"}, "values": {"refractive_index_at_long_wavelengths": 2.56, "electronic_permittivity": 6.57, "refractive_index_at_589_nm": 2.81, "refractive_index_at_589_nm_by_polarisation": {"across c": 2.82, "along c": 2.79}, "birefringence_at_long_wavelengths": 0.05, "birefringence_at_589_nm": 0.029, "abbe_number": null, "onset_of_direct_absorption_at_1_per_μm_eV": 2.61, "onset_above_band_gap_eV": 0.12, "onset_of_direct_absorption_at_10_per_μm_eV": 2.77, "direct_absorption_at_589_nm_per_μm": 0, "efficiency_of_an_ideal_solar_cell_0.5_μm_thick_by_direct_absorption_percent": 9.9}, "ground_state": {"method": "r²SCAN+rVV10", "program": "dft", "energy_above_hull_meV_per_atom": 3, "magnetic_order": "none"}, "notes_on_the_results": {"notes": ["Every transition is moved up by 0.60 eV, which makes the least direct gap 2.60 eV, as in HSE06. The band gap in HSE06 is 2.49 eV, and without phonons nothing is absorbed between the two.", "The transition across r²SCAN+rVV10's least direct gap, at the zone-boundary point k = (0.5, 0.5, 0), is weak: its Kane energy 2|p|²/m is 0.21 eV, as a mean over polarisations (0.32 across c and 0.00 along c). The first transition at that point whose mean Kane energy is 1 eV or more lies 1.32 eV higher.", "The polarisations' onsets lie close together: their spread, from where one reaches 1 per μm to where all do, is 0.01 eV.", "Up to 10 eV, the mean ε₂, smoothed by 0.1 eV, has peaks of 4.2 at 3.0 eV and 11 at 5.8 eV.", "The mean index rises by 0.3465 from 656 to 486 nm, for an Abbe number of 5.2, which doesn't count, since the crystal absorbs at or near those wavelengths.", "Sunlight (AM1.5G) offers 6.3 mA/cm² above the band gap of 2.49 eV, of which a film 500 nm thick on a mirror, with no reflection at its front, absorbs 4.9 by direct transitions. With only the radiative loss of a perfect absorber with that gap, a film's efficiency would be 9.9%."]}, "run_times": {"this_property": ["HSE06 single point with band energies (7 atoms, 4×4×4 k-mesh, bands at 2 k-points): 30 s on 16 vCPUs (AMD EPYC).", "r²SCAN+rVV10 single point with independent-particle optics, 2 runs (7 atoms, 5×5×5 k-mesh): 32 s (1 k-point for the optics, 13 empty bands) and 2.5 min (33 empty bands, k·p interpolation between the k-points) on 4 vCPUs (AMD EPYC).", "Together these used 20 vCPU-minutes."]}}